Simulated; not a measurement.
{"formula": "V4O7F5", "space_group": "C2", "property": "orbital make-up of the electronic states", "method": {"name": "r²SCAN+U (U = 1 eV on V), with Löwdin's projections of the states", "program": "our DFT code", "known_error": "In our tests on eleven compounds of Cr to Ni, VASP's U, which acts on other orbitals than our DFT code's, gave the d states 1 to 9 points more of the valence edge, in one made the lowest empty state another band's, and moved the d states' centre up by up to 0.4 eV and the anion's p down by up to 0.6 in the five where those were compared, while another choice of orbitals often changes a share by 10 to 60% of itself."}, "notes": ["Our DFT code projects the states on free atoms' orbitals, made orthogonal by Löwdin's method, and our own script averages over energy, so counts and shares are approximate.", "A shell's centre is the mean energy of the middle 80% of its filled states, over all its element's atoms, and its marks are the means around their 10% and 90% points. Its count includes its share of the bonds, so a formally empty shell has one too.", "What a shell has below the lowest energy that is counted, as in the 2s bands of N, O and F, is left out, so its count can be short.", "Energies are from the Fermi level, and states are counted down to −12 eV. A shell may have gaps between its marks, so its centre is a mean and needn't be a level. Weight in a distant band can pull a mark far out, and the centre too.", "The U lowers the filled states of the shell that it acts on and raises the empty ones, so these figures depend on its size.", "Densities of states are of both spins, and are converged to about 5%, except beside narrow peaks and in dips. Those at the Fermi level are averaged over about 0.1 eV, so beside a steep edge they take in its tail.", "The rest of the states lies in shells that aren't named, such as most elements' outer s, or in no orbital, as between the atoms. Most metals' empty p shells aren't projected on, so their neighbours' counts and shares take in part of that weight.", "The remaining notes are on the crystal's structure and ground state.", "r²SCAN+U can choose the wrong magnetic order, or give one to a crystal that really has none.", "A U can give moments to a compound with one d electron that really has none, as it does the metal SrVO₃, and VO₂, whose ions really pair."], "caution": "The crystal's structure or ground state is in some doubt; see the notes after the results.", "structure": {"cell": {"a": 9.039, "b": 5.145, "c": 8.659, "beta": 107.29}, "sites": [["V", "4c", 0.1056, 0, 0.8717], ["V", "4c", 0.1529, 0.528, 0.3811], ["O", "2a", 0, 0.1215, 0], ["O", "4c", 0.0028, 0.7521, 0.7916], ["O", "4c", 0.2437, 0.4587, 0.2444], ["O", "4c", 0.2455, 0.3094, 0.5374], ["F", "2b", 0, 0.609, 0.5], ["F", "4c", 0.0099, 0.2434, 0.7102], ["F", "4c", 0.2481, 0.8433, 0.0433]], "relaxed_in": "r²SCAN+U (U = 1 eV on V)", "starting_structure": "a calculated one from the Materials Project"}, "values": {"filled_shells": {"V 3d": {"electrons_per_atom": 2.8, "centre_eV": -5.34, "lower_mark_eV": -7.1, "upper_mark_eV": -2.2}, "O 2p": {"electrons_per_atom": 4.6, "centre_eV": -4.41, "lower_mark_eV": -6.6, "upper_mark_eV": -2.5}, "F 2p": {"electrons_per_atom": 5.6, "centre_eV": -5.24, "lower_mark_eV": -7.2, "upper_mark_eV": -3.5}}, "states_at_the_fermi_level_per_eV_per_atom": 0.21, "mean_states_per_eV_per_atom_in_ranges_from_the_fermi_level": {"−1.5 to 0 eV": 0.042, "−0.3 to 0 eV": 0.1, "0 to 0.3 eV": 0.23, "0 to 1.5 eV": 0.52}, "shares_at_the_fermi_level_percent": {"V 3d": 79, "O 2p": 13, "F 2p": 6, "the rest": 2}, "states_at_the_fermi_level_per_eV_per_atom_of_its_element": {"V 3d": 0.68, "O 2p": 0.062, "F 2p": 0.043}}, "ground_state": {"method": "r²SCAN+U", "program": "our DFT code", "energy_above_hull_meV_per_atom": 23, "magnetic_order": "ferromagnetic"}, "notes_on_the_results": {"notes": ["Within 1.5 eV of the Fermi level the density of states, per eV and atom and averaged over about 0.1 eV, is highest (0.98) at +1.35 eV. Unaveraged, it is under 0.002, as in a gap or a very light band, from about −1.98 to −0.98 eV.", "The remaining notes are on the crystal's structure and ground state.", "Another structure of this formula, one from the Materials Project in space group P1, lies 12 meV per atom below the crystal.", "The electrons with a U may settle in several states, and this is the lowest that a search found in this cell.", "The crystal comes out as a metal with its U, which suits insulators: a U favours moments, and an order of charges or orbitals that would open a gap can be missed."]}, "run_times": {"this_property": ["Our DFT code, r²SCAN+U single point with density of states (16 atoms, 320 k-points, 1,800-point k-mesh for the density of states, spin-polarised): 5.8 min on 16 vCPUs (Intel Xeon)."]}}